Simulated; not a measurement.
{"formula": "Au3Zn13", "space_group": "Amm2", "property": "relaxed structure and formation energy", "method": {"name": "r²SCAN", "program": "dft", "known_error": "On alloys and other crystals with few anions or none in our tests, it missed measured formation enthalpies by 0.05 eV per atom and volumes by 1.5% on average. Its competing phases and elements may have used any of our builds. Put on one zero, their energies agreed within 0.13 meV per atom in nine of ten, but about one magnetic run in fifty ended in another state."}, "notes": ["A learned potential took the relaxation's first steps, and DFT finished it. No distortion of lower symmetry was looked for, except any that an order of spins or orbitals brings, so the crystal may be unstable against one.", "The values with spin–orbit coupling rest on a further run, with no atom moved. All the others leave it out.", "The hull is built from a list of measured and predicted phases of these elements, in the same method. Most of those were relaxed by a learned potential and then loosely by DFT, which in a few left the potential's cell as it was.", "In our tests the cohesive energies of 22 transition metals missed by 0.4 eV per atom on average, and a compound carries its elements' errors in proportion.", "The states at the Fermi level are averaged over about 0.1 eV.", "A label such as Au1 counts that element's sites, in the structure's order.", "The formation energy is relative to fcc Au and hcp Zn.", "Our list of phases has no other structure of this formula, so none was compared."], "structure": {"cell": {"a": 7.741, "b": 7.753, "c": 7.876}, "sites": [["Au", "2a", 0, 0, 0], ["Au", "4c", 0.2577, 0, 0.2795], ["Zn", "2a", 0, 0, 0.5228], ["Zn", "2b", 0.5, 0, 0.0192], ["Zn", "2b", 0.5, 0, 0.5294], ["Zn", "4c", 0.2531, 0, 0.7675], ["Zn", "4d", 0, 0.2457, 0.2616], ["Zn", "4e", 0.5, 0.2433, 0.7749], ["Zn", "8f", 0.2529, 0.2489, 0.024]], "relaxed_in": "r²SCAN", "before_relaxation": {"source": "a calculated one from the Alexandria database", "space_group": "Amm2", "cell": {"a": 7.955, "b": 7.735, "c": 8.073}, "sites": [["Au", "2a", 0, 0, 0], ["Au", "4c", 0.2578, 0, 0.2835], ["Zn", "2a", 0, 0, 0.5251], ["Zn", "2b", 0.5, 0, 0.0225], ["Zn", "2b", 0.5, 0, 0.535], ["Zn", "4c", 0.253, 0, 0.7702], ["Zn", "4d", 0, 0.2445, 0.2623], ["Zn", "4e", 0.5, 0.2431, 0.7804], ["Zn", "8f", 0.254, 0.2483, 0.0278]]}}, "values": {"formation_energy_eV_per_atom": -0.075, "energy_above_hull_meV_per_atom": 60, "cohesive_energy_eV_per_atom": 1.91, "band_gap_eV": 0.0, "states_at_fermi_level_per_eV_per_atom": 0.32, "unenhanced_sommerfeld_coefficient_mJ_per_K2_per_mol_of_atoms": 0.76, "density_g_per_cm3": 10.12, "volume_Å3_per_atom": 14.77, "magnetic_order": "none", "formation_energy_with_spin_orbit_eV_per_atom": -0.082, "band_gap_with_spin_orbit_eV": 0.0, "states_at_fermi_level_with_spin_orbit_per_eV_per_atom": 0.32, "dimensions_of_bonding": 3, "is_polar": true, "nearest_neighbours_Å": {"Au–Zn": 2.68, "Zn–Zn": 2.68}, "neighbours": {"Au1": "10 Zn at 2.68 to 2.81 Å and 2 Au at 2.97 Å [cuboctahedron]", "Au2": "11 Zn at 2.72 to 2.79 Å and 1 Au at 2.97 Å [cuboctahedron]", "Zn1, Zn2 and Zn6": "10 Zn at 2.69 to 2.83 Å and 2 Au at 2.74 to 2.78 Å [cuboctahedron]", "Zn3": "10 Zn at 2.68 to 2.83 Å and 2 Au at 2.72 Å [cuboctahedron]", "Zn4": "11 Zn at 2.68 to 2.79 Å and 1 Au at 2.68 Å [cuboctahedron]", "Zn5": "8 Zn at 2.71 to 2.85 Å and 4 Au (1 at 2.72, 2 at 2.76 and 1 at 2.81 Å) [cuboctahedron]", "Zn7": "9 Zn at 2.71 to 2.85 Å and 3 Au (1 at 2.74, 1 at 2.76 and 1 at 2.79 Å) [cuboctahedron]"}, "lowest_mixture_of_other_formulas": [{"formula": "AuZn3", "space_group": "Pm-3n", "share_of_atoms": 0.75, "formation_energy_eV_per_atom": -0.18, "structure_is_from": "the Materials Project"}, {"formula": "Zn", "share_of_atoms": 0.25}], "energy_above_that_mixture_meV_per_atom": 60}, "notes_on_the_results": {"notes": ["The relaxed crystal is itself among the listed phases, one from Alexandria.", "No lower state came from starting with parallel spins."]}, "run_times": {"relaxation_and_ground_state": ["The learned potential PET-MAD, first guess at the structure, which DFT may not use (16 atoms): 13 s on 4 vCPUs (Intel Xeon).", "r²SCAN single point, 2 runs (16 atoms): 31 s (36 k-points, spin-polarised) and 35 s (150 k-points, light settings) on 4 vCPUs (Intel Xeon).", "r²SCAN single point, 3 runs (16 atoms): from 19 s (150 k-points, spin-polarised, light settings) to 26 s (392 k-points) on 16 vCPUs (Intel Xeon), summing to 65 s.", "r²SCAN relaxation, 2 runs (16 atoms, 5 steps): 33 s (150 k-points) and 56 s (392 k-points) on 16 vCPUs (Intel Xeon).", "r²SCAN single point with band energies (16 atoms, 192 k-points, bands at 154 k-points): 48 s on 16 vCPUs (Intel Xeon).", "r²SCAN single point with density of states (16 atoms, 108 k-points, 864-point k-mesh for the density of states): 22 s on 16 vCPUs (Intel Xeon).", "r²SCAN+SOC single point with density of states (16 atoms, 108 k-points, 864-point k-mesh for the density of states): 2.6 min on 16 vCPUs (Intel Xeon).", "Together these used 1.8 vCPU-hours."]}}